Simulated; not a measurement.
{"formula": "Ta2Ru3Pt2", "space_group": "C2/m", "property": "electric field gradients and quadrupole couplings", "method": {"name": "r²SCAN", "program": "dft", "known_error": "These runs use's own PAW data, which differ from the ground state's."}, "notes": ["The gradients are for atoms at rest. Vzz is the tensor's principal value of largest size. A coupling is the size of eQVzz/h, for the isotope's tabulated quadrupole moment Q (Stone, IAEA, INDC(NDS)-0833, 2021). A site's number counts its element's sites in the structure's order.", "Spin–orbit coupling is left out, which can move the gradients at and beside Ta and Pt. In our tests it moved some heavy elements' by next to nothing, and Bi's in Bi₂Se₃ by over half.", "We haven't compared a gradient at Pt with measurement, so the known error doesn't cover it."], "caution": "Some of these results are doubtful; see the notes after them.", "structure": {"cell": {"a": 8.784, "b": 3.914, "c": 6.213, "beta": 98.64}, "sites": [["Ta", "4i", 0.4217, 0, 0.2671], ["Ru", "2a", 0, 0, 0], ["Ru", "4i", 0.2889, 0, 0.8637], ["Pt", "4i", 0.1425, 0, 0.4263]], "relaxed_in": "r²SCAN", "starting_structure": "a calculated one from the Alexandria database"}, "values": {"sites": {"Ta": {"Vzz_1e21_V_per_m2": 6.53, "asymmetry": 0.63, "isotope": "181Ta", "quadrupole_coupling_size_MHz": 500, "highest_NQR_line_MHz": 103}, "Ru1": {"Vzz_1e21_V_per_m2": -5.92, "asymmetry": 0.31, "isotope": "101Ru", "quadrupole_coupling_size_MHz": 65.9, "highest_NQR_line_MHz": 19.4}, "Ru2": {"Vzz_1e21_V_per_m2": -2.46, "asymmetry": 0.7, "isotope": "101Ru", "quadrupole_coupling_size_MHz": 27.3, "highest_NQR_line_MHz": 7.6}, "Pt": {"Vzz_1e21_V_per_m2": 5.27, "asymmetry": 0.24, "Vzz_axis": "towards a neighbouring Ru"}}}, "ground_state": {"method": "r²SCAN", "program": "dft", "energy_above_hull_meV_per_atom": 101, "magnetic_order": "none"}, "notes_on_the_results": {"notes": ["By Löwdin's projections in the DFT code, Pt's d orbitals hold 8.85 electrons, and dxy + dx²−y² − (dxz + dyz)/2 − dz² is +0.07, with z along the axis of Vzz. These counts move charge from anions to cations, so they compare only between sites with like neighbours, and to about 0.03 electron. A positive imbalance makes Vzz more positive, but uneven p orbitals, which aren't counted, often outweigh it.", "The gradient at Pt is what is left of large parts that cancel.", "At Ta, Ru1 and Ru2, a coarser mesh of k-points may change the gradient by up to a quarter, or by 0.04 × 10²¹ V/m² where it is small."]}, "run_times": {"this_property": ["r²SCAN single point with electric field gradients (7 atoms, 4,032 k-points): 90 s on 16 vCPUs (Intel Xeon).", "r²SCAN single point with electric field gradients on a coarser k-mesh as a check (7 atoms, 1,920 k-points): 91 s on 4 vCPUs (Intel Xeon).", "r²SCAN single point (7 atoms, 864 k-points): 13 s on 16 vCPUs (AMD EPYC).", "Together these used 34 vCPU-minutes."]}}